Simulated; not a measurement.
{"formula": "Au2AgAl", "space_group": "I4/mmm", "property": "Mössbauer parameters", "of": {"nucleus": "197Au"}, "method": {"name": "r²SCAN", "program": "dft", "known_error": "Those of linear gold(I) were 11 to 38% too small, and those of square-planar gold(III) up to 1.9 mm/s off, most of all where the measured one is near zero."}, "notes": ["Spin–orbit coupling is left out, which can move the gradients at and beside Au. In our tests it moved some heavy elements' by next to nothing, and Bi's in Bi₂Se₃ by over half."], "caution": "The crystal's structure or ground state is in some doubt; see the notes after the results.", "structure": {"cell": {"a": 4.394, "c": 6.919}, "sites": [["Au", "4d", 0, 0.5, 0.25], ["Ag", "2a", 0, 0, 0], ["Al", "2b", 0, 0, 0.5]], "relaxed_in": "r²SCAN", "starting_structure": "a calculated one from the Alexandria database"}, "values": {"sites": {"Au": {"isomer_shift_mm_per_s": null, "quadrupole_splitting_mm_per_s": 0.41, "Vzz_1e21_V_per_m2": 3.91, "asymmetry": 0, "Vzz_axis": "along c"}}}, "ground_state": {"method": "r²SCAN", "program": "dft", "energy_above_hull_meV_per_atom": 63, "magnetic_order": "none"}, "notes_on_the_results": {"notes": ["The parameters are for atoms at rest. Velocities are for the γ ray of 77.3 keV. The splitting has the sign of eQVzz, for the ground level's tabulated quadrupole moment Q of +547 mb (Stone, IAEA, INDC(NDS)-0833, 2021).", "At Au the isomer shift comes out as +1.67 mm/s.", "At Au, a coarser mesh of k-points changes the quadrupole splitting by 0.03 mm/s.", "By Löwdin's projections in the DFT code, Au's d orbitals hold 9.69 electrons, and dxy + dx²−y² − (dxz + dyz)/2 − dz² is +0.01, with z along the axis of Vzz. These counts move charge from anions to cations, so they compare only between sites with like neighbours, and to about 0.03 electron. A positive imbalance makes Vzz more positive, but uneven p orbitals, which aren't counted, often outweigh it.", "The isomer shift is against a source in Pt, from the density at the nucleus by a straight line that is fitted to the measured shifts of 12 sites. It misses those by nearly a fifth of their range, so the shift isn't given as a value.", "The remaining notes are on the crystal's structure and ground state.", "The crystal's relaxation began in space group Immm with 4 atoms in the primitive cell, and ended within 0.03 Å of the higher symmetry of space group I4/mmm.", "Another structure of this formula, one from Alexandria in space group P4/mmm, lies 51 meV per atom below the crystal."]}, "run_times": {"this_property": ["r²SCAN single point with electric field gradients (4 atoms, 15,552 k-points): 2.1 min on 4 vCPUs (Intel Xeon).", "r²SCAN single point with electric field gradients on a coarser k-mesh as a check (4 atoms, 5,760 k-points): 33 s on 4 vCPUs (Intel Xeon).", "r²SCAN single point (4 atoms, 15×15×15 k-mesh): 48 s on 4 vCPUs (Intel Xeon).", "Together these used 14 vCPU-minutes."]}}